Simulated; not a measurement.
{"formula": "V4MoSn", "space_group": "P4/mmm", "property": "magnetocrystalline anisotropy and orbital moments", "method": {"name": "r²SCAN with spin–orbit coupling, in the projected form, by second variation, summed by tetrahedra", "program": "dft", "known_error": "On 20 ferromagnetic metals in our tests, given their measured structures and orders, it had the measured easy direction for 16 and the anisotropy constant within a factor of two for 10, but another order can reverse its sign. r²SCAN has no unique form for spins that can tilt. On 60 random magnets with small cells, in the DFT code but with smearing, older PAW data and coarser k-meshes, the spin–orbit part in its multicollinear form, which we trust less, differed from the projected form's by a median of 21%, and had the other sign for 6. In the projected form, second variation came within 10% of self-consistent runs for 56 of the 58 of those that had both."}, "notes": ["The anisotropy is for 0 K, and includes the dipolar energy. We haven't tested the orbital moments against measurements.", "The remaining notes are on the crystal's structure and ground state.", "r²SCAN can give a metal moments that are too large, or that the real one lacks, and can choose the wrong order.", "r²SCAN's large moments on V made several metals' volumes over 5% too large in our tests."], "structure": {"cell": {"a": 3.152, "c": 9.176}, "sites": [["V", "2g", 0, 0, 0.3106], ["V", "2h", 0.5, 0.5, 0.1635], ["Mo", "1a", 0, 0, 0], ["Sn", "1d", 0.5, 0.5, 0.5]], "relaxed_in": "r²SCAN", "starting_structure": "a calculated one from the Open Quantum Materials Database"}, "values": {"anisotropy_constant_MJ_per_m3": 0.61, "anisotropy_energy_meV_per_magnetic_atom": 0.17, "easy_axis": "c", "direction_is_clear_of_the_k_point_error": true, "orbital_moments_μB": {"spins along c": {"V1": -0.022}, "spins along a": {"V1": -0.025}}}, "ground_state": {"method": "r²SCAN", "program": "dft", "energy_above_hull_meV_per_atom": 90, "magnetic_order": "antiferromagnetic"}, "notes_on_the_results": {"notes": ["In the calculated order, spins are opposed in all of the V1–V1 pairs at 3.15 Å and in all at 3.48 Å. An element's sites are numbered as they come in the structure. The real crystal's pattern can be another.", "Spin–orbit coupling is added to the collinear state by second variation. In r²SCAN the spin moments within atomic spheres are V1 ±1.68 μB.", "The easy axis is c. Spins at right angles to it, along a, cost 0.175 meV per magnetic atom more, so K = 0.61 MJ/m³, to within about 0.01 from the k-points and how they are summed.", "In meV per magnetic atom, the energy along a less that along c is made of +0.175 from spin–orbit coupling in second variation with smearing, −0.006 from removing the smearing and +0.006 from the dipolar fields between the atoms (without a sample's shape). Half the change in each element's spin–orbit energy is V +0.085, Mo +0.107, Sn −0.012. That splits what two elements cause together equally between them, and would add up to the first part if second order were exact.", "Orbital moments are means over a site's atoms, projected on orthogonalised (Löwdin) atomic orbitals, in second variation, and positive where parallel to the atom's spin.", "The dipolar part is summed over the spin density of the run without spin–orbit coupling. It leaves out each atom's field on itself, taking an atom to be all the points that lie nearest to it. With touching spheres as the atoms, it would be +0.007 meV per magnetic atom, in place of +0.006.", "In its projected form, r²SCAN sees the spin density only along the direction that is being tested, so a tilt of the spins away from that direction has no exchange field.", "The finest k-mesh has 1,728 points. The directions' energies are summed on it by tetrahedra, which have no smearing but converge more slowly with the k-mesh. The density, the spin and orbital moments and the elements' shares have a Gaussian smearing of 0.1 eV. The PAW data and the cutoff, of 495 eV, are the defaults of the DFT code."]}, "run_times": {"this_property": ["r²SCAN single point (12 atoms, 216 k-points, spin-polarised): 20 s on 4 vCPUs (Intel Xeon).", "NumPy and SciPy, dipolar sum over the spin density: 6 s on 4 vCPUs (Intel Xeon).", "r²SCAN single point with force-theorem magnetic anisotropy, continued from the converged state (12 atoms, 216 k-points, 1,728-point k-mesh for the non-self-consistent bands, spin-polarised): 3.5 min on 4 vCPUs (Intel Xeon).", "Together these used 16 vCPU-minutes."]}}